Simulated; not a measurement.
{"material": "Cr(110) on TaC(001) (rock salt structure)", "family": "metal films on conducting carbides and nitrides", "design": {"metal": "Cr(110)", "substrate": "TaC(001)"}, "interface": "Cr(110) on TaC(001) (rock salt structure)", "metal_structure": "bcc", "model": "A clean film on a clean face, at 0 K. It is strained to a common cell with at least six of its atoms to a layer, and never to a smaller one or a multiple of that, even where the two lattices match, so it usually meets the face at many different sites. The work of adhesion is the work to part them, or twice the metal's surface energy if that is less. The contact angle follows from it by the Young–Dupré equation.", "method": "r²SCAN+rVV10 with PAW at 450 eV, in our DFT code. The learned potential PET-MAD searched for the face's reconstruction and the film's placing, and DFT relaxed the lowest that it found, with the ceramic's lower half held and the film's outer layers rigid. There is no dipole correction. Each material's crystal and surface energy, and an insulator's band edges, were calculated once beforehand, and aren't among this design's timed runs.", "check_against_measurements": {"summary": "The work of adhesion was compared with published wetting, mostly read at second hand (Samsonov 1980, Xiao 1996, Nicholas 1998, Frage 2002, and others). Nearly all is of liquid drops, whose works were divided by 0.78, the median ratio of the liquids' measured tensions to the calculated surface energies. Only six pairs on these crystals were scored, too few for a verdict. Changes between Ag, Cu, Co and Ni on TiN were 0.89 J/m² off, against 1.68 for predicting none. The one change of substrate was 2.7 J/m² off, against a single doubtful angle for Co on ZrN, so the least change is supported only for a change of metal. On TiN and TiC, Ag, Cu, Co and Sn came out 0.5 to 1.2 J/m² too high. Pairs that reacted in the laboratory or were disputed were left out, though some are allowed here, such as Co on TiC. The angle was not scored, and the height is unchecked. Those six are all on the rock salt structure. Two that were found later, Cu on Mo₂C and Ag on Ti₂SnC, were missed by 0.1 and 0.2 J/m². The second was calculated to wet fully, so its value is just twice silver's surface energy. The other structures are unchecked, as are films of Sb, Bi and compounds.", "properties": {"work of adhesion": {"bar": "missed, with an error in a change of 1.30 J/m² where at most 0.45 was allowed, on 4 independent changes where 8 were needed", "least_change_taken_as_resolved": "1.5 J/m²"}}}, "warnings": ["This method makes chromium far too magnetic, with 2.4 to 2.8 μB inside test films and a lattice constant of 2.945 Å in our DFT code, and 2.7 μB and 2.950 Å for the crystal in VASP, against a measured 0.62 μB and 2.884 Å (as quoted by Harris-Lee et al. 2021, arXiv:2103.02532). Held nonmagnetic, in cells of other strains, its surface energy was a quarter higher, and its work to part about 0.1 J/m² higher on three oxides and 1.0 higher on one nitride. So its values needn't be real chromium's.", "The pair was screened for reactions by a potential with no spin, which can miss this metal's."], "work_of_adhesion_J_per_m2": 3.16, "work_to_part_J_per_m2": 3.16, "work_to_part_before_sides_relax_J_per_m2": 4.02, "work_to_part_by_PET_MAD_J_per_m2": 3.68, "given_back_as_sides_relax_J_per_m2": {"film": 0.2, "ceramic": 0.66}, "contact_angle_degrees": 89, "metal_surface_energy_J_per_m2": 3.13, "ceramic_surface_energy_mean_of_both_faces_J_per_m2": 2.14, "first_layer_above_highest_ceramic_atom_angstrom": 1.76, "first_layer_to_nearest_ceramic_atom": {"Cr–C": {"least_angstrom": 2.12, "mean_angstrom": 2.27, "film_atoms": 10, "film_atoms_near_the_least": 10, "near_means_within_angstrom": 0.35}, "Cr–Ta": {"least_angstrom": 2.56, "mean_angstrom": 2.7, "film_atoms": 10, "film_atoms_near_the_least": 8, "near_means_within_angstrom": 0.35}}, "in_the_top_angstrom_of_a_cell_of_the_bare_face": "1 C and 1 Ta", "area_angstrom2": 59.5, "film_principal_strains": [0.0146, -0.0435], "angle_as_laid_between_film_shortest_in_plane_bond_and_face_shortest_repeat_degrees": 7.1, "k_mesh": [4, 3, 1], "structure_relaxed_by_PET_MAD": {"cell_angstrom": [[3.15, 6.299, 0.0], [-6.299, 6.299, 0.0], [0.0, 0.0, 25.875]], "elements": ["C", "C", "C", "C", "C", "C", "Ta", "Ta", "Ta", "Ta", "Ta", "Ta", "C", "C", "C", "C", "C", "C", "Ta", "Ta", "Ta", "Ta", "Ta", "Ta", "C", "C", "C", "C", "C", "C", "Ta", "Ta", "Ta", "Ta", "Ta", "Ta", "C", "C", "C", "C", "C", "C", "Ta", "Ta", "Ta", "Ta", "Ta", "Ta", "Cr", "Cr", "Cr", "Cr", "Cr", "Cr", "Cr", "Cr", "Cr", "Cr", "Cr", "Cr", "Cr", "Cr", "Cr", "Cr", "Cr", "Cr", "Cr", "Cr", "Cr", "Cr", "Cr", "Cr", "Cr", "Cr", "Cr", "Cr", "Cr", "Cr", "Cr", "Cr", "Cr", "Cr", "Cr", "Cr", "Cr", "Cr", "Cr", "Cr"], "positions_angstrom": [[-1.576, 4.724, 5.5], [-1.576, 7.873, 5.5], [-1.576, 11.023, 5.5], [-4.726, 7.873, 5.5], [1.574, 4.724, 5.5], [1.574, 7.873, 5.5], [-0.001, 9.448, 5.703], [-3.15, 6.298, 5.703], [-3.15, 9.448, 5.703], [3.149, 6.298, 5.703], [-0.001, 3.149, 5.703], [-0.001, 6.298, 5.703], [-3.15, 3.15, 7.799], [-3.15, 6.299, 7.799], [-3.15, 9.449, 7.799], [0.0, 0.0, 7.799], [0.0, 3.15, 7.799], [0.0, 6.299, 7.799], [-1.575, 4.724, 7.799], [-1.575, 7.874, 7.799], [-4.724, 4.724, 7.799], [-4.724, 7.874, 7.799], [1.575, 4.724, 7.799], [-1.575, 1.575, 7.799], [-1.572, 4.723, 10.006], [-1.573, 7.872, 9.979], [-4.728, 4.722, 10.028], [-4.722, 7.872, 10.001], [1.583, 4.724, 10.029], [-1.573, 1.574, 9.979], [-3.152, 3.173, 9.988], [-3.158, 6.3, 10.048], [-3.156, 9.458, 10.048], [0.011, -0.012, 10.044], [0.013, 3.146, 10.05], [0.008, 6.274, 9.987], [0.036, 9.428, 12.191], [-3.155, 6.347, 12.635], [-3.122, 9.425, 12.681], [3.133, 6.324, 12.689], [0.015, 3.102, 12.641], [-0.028, 6.316, 12.191], [-1.57, 4.724, 12.174], [-1.513, 7.902, 12.099], [-1.505, 11.011, 12.19], [-4.72, 7.872, 12.136], [1.515, 4.737, 12.191], [1.523, 7.844, 12.1], [0.098, 9.222, 14.198], [-1.705, 12.765, 14.34], [-3.544, 16.747, 14.464], [0.572, 14.109, 14.358], [-4.136, 11.834, 14.496], [-0.086, 6.528, 14.2], [-2.154, 10.212, 14.495], [-3.707, 14.238, 14.358], [0.406, 11.597, 14.464], [-1.431, 15.581, 14.336], [-5.199, 13.6, 16.309], [-0.782, 10.985, 16.359], [-2.65, 14.791, 16.355], [1.735, 12.3, 16.322], [-3.313, 9.755, 16.382], [-1.087, 8.439, 16.307], [-2.973, 12.283, 16.381], [1.429, 9.74, 16.321], [-0.486, 13.546, 16.356], [-2.353, 17.352, 16.361], [0.163, 9.127, 18.292], [-1.726, 12.907, 18.292], [-3.616, 16.686, 18.292], [0.793, 14.167, 18.292], [-4.246, 11.647, 18.292], [-0.152, 6.608, 18.292], [-2.042, 10.387, 18.292], [-3.931, 14.167, 18.292], [0.478, 11.647, 18.292], [-1.412, 15.427, 18.292], [-5.191, 13.537, 20.375], [-0.782, 11.017, 20.375], [-2.671, 14.797, 20.375], [1.738, 12.277, 20.375], [-3.301, 9.757, 20.375], [-1.097, 8.497, 20.375], [-2.986, 12.277, 20.375], [1.423, 9.757, 20.375], [-0.467, 13.537, 20.375], [-2.356, 17.316, 20.375]]}, "structure_relaxed_by_DFT": {"cell_angstrom": [[3.15, 6.299, 0.0], [-6.299, 6.299, 0.0], [0.0, 0.0, 25.875]], "elements": ["C", "C", "C", "C", "C", "C", "Ta", "Ta", "Ta", "Ta", "Ta", "Ta", "C", "C", "C", "C", "C", "C", "Ta", "Ta", "Ta", "Ta", "Ta", "Ta", "C", "C", "C", "C", "C", "C", "Ta", "Ta", "Ta", "Ta", "Ta", "Ta", "C", "C", "C", "C", "C", "C", "Ta", "Ta", "Ta", "Ta", "Ta", "Ta", "Cr", "Cr", "Cr", "Cr", "Cr", "Cr", "Cr", "Cr", "Cr", "Cr", "Cr", "Cr", "Cr", "Cr", "Cr", "Cr", "Cr", "Cr", "Cr", "Cr", "Cr", "Cr", "Cr", "Cr", "Cr", "Cr", "Cr", "Cr", "Cr", "Cr", "Cr", "Cr", "Cr", "Cr", "Cr", "Cr", "Cr", "Cr", "Cr", "Cr"], "positions_angstrom": [[-1.576, 4.724, 5.5], [-1.576, 7.873, 5.5], [-1.576, 11.023, 5.5], [-4.726, 7.873, 5.5], [1.574, 4.724, 5.5], [1.574, 7.873, 5.5], [-0.001, 9.448, 5.703], [-3.15, 6.298, 5.703], [-3.15, 9.448, 5.703], [3.149, 6.298, 5.703], [-0.001, 3.149, 5.703], [-0.001, 6.298, 5.703], [-3.15, 3.15, 7.799], [-3.15, 6.299, 7.799], [-3.15, 9.449, 7.799], [0.0, 0.0, 7.799], [0.0, 3.15, 7.799], [0.0, 6.299, 7.799], [-1.575, 4.724, 7.799], [-1.575, 7.874, 7.799], [-4.724, 4.724, 7.799], [-4.724, 7.874, 7.799], [1.575, 4.724, 7.799], [-1.575, 1.575, 7.799], [-1.575, 4.724, 10.015], [-1.566, 7.88, 9.984], [-4.727, 4.721, 10.035], [-4.724, 7.874, 10.007], [1.578, 4.728, 10.035], [-1.584, 1.568, 9.984], [-3.147, 3.189, 9.952], [-3.171, 6.32, 9.974], [-3.172, 9.459, 9.997], [0.022, -0.01, 9.995], [0.021, 3.128, 9.973], [-0.002, 6.26, 9.952], [0.019, 9.431, 12.179], [-3.149, 6.332, 12.648], [-3.118, 9.419, 12.693], [3.117, 6.329, 12.699], [0.0, 3.116, 12.651], [-0.019, 6.317, 12.179], [-1.574, 4.725, 12.146], [-1.524, 7.891, 12.078], [-1.511, 11.017, 12.18], [-4.724, 7.874, 12.149], [1.511, 4.731, 12.18], [1.524, 7.857, 12.078], [0.122, 9.184, 14.278], [-1.715, 12.775, 14.458], [-3.589, 16.732, 14.553], [0.594, 14.144, 14.421], [-4.181, 11.781, 14.6], [-0.121, 6.564, 14.278], [-2.117, 10.265, 14.6], [-3.743, 14.202, 14.42], [0.439, 11.615, 14.553], [-1.434, 15.571, 14.458], [-5.2, 13.585, 16.514], [-0.786, 10.991, 16.575], [-2.662, 14.811, 16.559], [1.728, 12.297, 16.537], [-3.325, 9.752, 16.59], [-1.098, 8.462, 16.514], [-2.974, 12.295, 16.59], [1.422, 9.75, 16.536], [-0.487, 13.536, 16.559], [-2.363, 17.356, 16.575], [0.158, 9.134, 18.647], [-1.732, 12.913, 18.647], [-3.622, 16.693, 18.647], [0.788, 14.173, 18.647], [-4.252, 11.653, 18.647], [-0.157, 6.614, 18.647], [-2.047, 10.394, 18.647], [-3.936, 14.173, 18.647], [0.473, 11.653, 18.647], [-1.417, 15.433, 18.647], [-5.196, 13.543, 20.73], [-0.787, 11.024, 20.73], [-2.677, 14.803, 20.73], [1.733, 12.283, 20.73], [-3.307, 9.764, 20.73], [-1.102, 8.504, 20.73], [-2.992, 12.283, 20.73], [1.418, 9.764, 20.73], [-0.472, 13.543, 20.73], [-2.362, 17.323, 20.73]]}, "notes_on_the_results": {"warnings": ["The ceramic's top, from which the height is taken, is at its highest C, and 0.40 Å above the bare face's. Of the atoms in its outer 1 Å, 4 of 6 C have risen by 0.36 to 0.40 Å and 2 of 6 C have sunk by 0.11 Å. The rest have kept their heights within 0.1 Å."]}, "run_times": ["search of a film's placings with PET-MAD (88 atoms): 43 s on 16 vCPUs (AMD EPYC).", "r²SCAN+rVV10 relaxation of a slab in our DFT code, 6 runs (40 to 88 atoms): 53 to 576 s each on 16 vCPUs (AMD EPYC, Intel Xeon)."]}